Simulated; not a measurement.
{"formula": "Li3PO4", "space_group": "Pmn2_1", "property": "orbital make-up of the electronic states", "method": {"name": "r²SCAN, with Löwdin's projections of the states", "program": "our DFT code", "known_error": "In our tests on 61 crystals, our DFT code and VASP agreed within 0.05 eV on a centre and 1 point on a share nine times in ten, but another choice of orbitals often changes a share by 10 to 60% of itself, and typically moves a centre by 0.1 eV, or by 0.3 for an early metal's d and 0.7 for a metal's p."}, "notes": ["Our DFT code projects the states on free atoms' orbitals, made orthogonal by Löwdin's method, and our own script averages over energy, so counts and shares are approximate.", "A shell's centre is the mean energy of the middle 80% of its filled states, over all its element's atoms, and its marks are the means around their 10% and 90% points. Its count includes its share of the bonds, so a formally empty shell has one too.", "What a shell has below the lowest energy that is counted, as in the 2s bands of N, O and F, is left out, so its count can be short.", "Energies are from the valence-band top, and states are counted down to −12 eV. A shell may have gaps between its marks, so its centre is a mean and needn't be a level. Weight in a distant band can pull a mark far out, and the centre too.", "The shares of the highest filled and the lowest empty state are means over any states that are degenerate with them. Those within 0.3 eV can differ, since a flatter band nearby can outweigh that state.", "The remaining notes are on the crystal's structure and ground state.", "The gap in r²SCAN is typically 20 to 30% too narrow, by our tests."], "caution": "Some of these results are doubtful; see the notes after them.", "structure": {"cell": {"a": 6.086, "b": 5.213, "c": 4.83}, "sites": [["Li", "2a", 0, 0.1581, 0], ["Li", "4b", 0.2473, 0.3272, 0.5009], ["P", "2a", 0, 0.8254, 0.509], ["O", "2a", 0, 0.1065, 0.4072], ["O", "2a", 0, 0.8198, 0.8285], ["O", "4b", 0.2082, 0.6865, 0.4026]], "relaxed_in": "r²SCAN", "starting_structure": "a measured one from the Crystallography Open Database"}, "values": {"filled_shells": {"P 3p": {"electrons_per_atom": 1.1, "centre_eV": -4.55, "lower_mark_eV": -4.9, "upper_mark_eV": -3.2}, "O 2p": {"electrons_per_atom": 5.2, "centre_eV": -2.19, "lower_mark_eV": -5.2, "upper_mark_eV": -0.3}}, "shares_within_0.3_eV_of_the_valence_band_top_percent": {"O 2p": 99, "the rest": 1}, "shares_within_0.3_eV_of_the_conduction_band_bottom_percent": {"O 2p": 3, "the rest": 96}, "shares_of_the_highest_filled_state_percent": {"O 2p": 99, "the rest": 1}, "shares_of_the_lowest_empty_state_percent": {"O 2p": 2, "the rest": 98}}, "ground_state": {"method": "r²SCAN", "program": "our DFT code", "energy_above_hull_meV_per_atom": 0, "magnetic_order": "none"}, "notes_on_the_results": {"notes": ["The rest of the states lies in shells that aren't named, such as most elements' outer s, or in no orbital, as between the atoms. At the conduction-band bottom it is so large that the named shells are a poor description. Most metals' empty p shells aren't projected on, so their neighbours' counts and shares take in part of that weight."]}, "run_times": {"this_property": ["Our DFT code, r²SCAN single point with density of states (16 atoms, 100 k-points, 1,188-point k-mesh for the density of states): 18 s on 16 vCPUs (AMD EPYC)."]}}